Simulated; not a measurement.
{"formula": "Y2ScPt7P3", "space_group": "I-4m2", "property": "band gap", "method": {"name": "HSE06, without phonons or spin–orbit coupling, but for the values that name the coupling", "program": "dft", "known_error": "In our tests HSE06 closed several narrow gaps, of up to 0.3 eV, and an optical one of 0.75 eV. A zero can also be false where the real crystal has a lower symmetry."}, "structure": {"cell": {"a": 4.063, "c": 26.842}, "sites": [["Y", "4e", 0, 0, 0.167], ["Sc", "2a", 0, 0, 0], ["Pt", "2b", 0, 0, 0.5], ["Pt", "4e", 0, 0, 0.291], ["Pt", "4f", 0, 0.5, 0.0747], ["Pt", "4f", 0, 0.5, 0.5753], ["P", "2c", 0, 0.5, 0.25], ["P", "4e", 0, 0, 0.3775]], "relaxed_in": "r²SCAN", "starting_structure": "a calculated one, made by putting other elements into a structure from the Materials Project or the Crystallography Open Database and relaxing it with the learned potential PET-OMat"}, "values": {"band_gap_eV": 0.0, "band_gap_with_spin_orbit_eV": 0.0}, "ground_state": {"method": "r²SCAN", "program": "dft", "energy_above_hull_meV_per_atom": 0, "band_gap_eV": 0.0, "band_gap_with_spin_orbit_eV": 0.0, "magnetic_order": "none"}, "notes_on_the_results": {"notes": ["When HSE06 is made self-consistent with spin–orbit coupling, there is still no gap."]}, "run_times": {"this_property": ["HSE06 single point with band energies (13 atoms, 81 k-points, bands at 7 k-points): 39 s on 16 vCPUs (AMD EPYC).", "r²SCAN+SOC single point with band energies (13 atoms, 128 k-points, with a search for the band edges over many further k-points): 29 s on 16 vCPUs (AMD EPYC).", "HSE06+SOC single point with band energies (13 atoms, 81 k-points, bands at 4 k-points): 2.0 min on 32 vCPUs (AMD EPYC).", "Together these used 83 vCPU-minutes."]}}